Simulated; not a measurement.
{"series": "H at the As vacancy of In₀.₅Ga₀.₅As in a stack of Al₂O₃ on cation-terminated In₀.₅Ga₀.₅As(001), by its depth at interface 1, the upper cation-terminated (001) face of In₀.₅Ga₀.₅As under Al₂O₃", "what_changes": "its depth, and with it the local bonds and strain, which differ from site to site", "about": "These values are gathered from the members' own records, and the series may have further members that aren't given here. A pair of members is compared in the methods that have both. The methods disagree on it if two put it in opposite orders, each by more than any stated margin, and it's otherwise too close to tell if one is within that margin. Signs are counted likewise. A percentage is null where the mean size is within the margin. Agreement between methods doesn't show that they're right.", "quantities": [{"quantity": "the binding energy against the free atoms or radicals, in eV, with the Fermi level at mid-gap in In₀.₅Ga₀.₅As", "methods_and_checks": ["Plane-wave PAW DFT, with waves that fade out about a cutoff of 510 eV and end at 561, the one k-point (¼, ¼, ¼) and 0.01 eV of Gaussian smearing. The meta-GGA r²SCAN and the screened hybrid HSE06 each relaxed all the atoms, at a fixed lattice. The learned potential PET-MAD proposed the forms. Each defect is in its lowest held charge, and a group such as OH is whole unless a note says otherwise. A layer's band edges are calculated apart, in the same functional on a k-mesh, and lined up by the potential at its inner atoms. They are the bulk material's, and lack a thin layer's confinement, though a monolayer's are those of the lone sheet. A crystal's have r²SCAN's shift from spin–orbit coupling, which nothing else has, and a glass's lie in the tails of its bands. Against 10 measured activation energies of H₂'s reaction with dangling bonds and of the H's loss, with zero-point terms, HSE06 was 0.35 eV off on average (16% of their size). That missed our marks, but beat predicting no change between like cases. The others' mean misses were: HISS 0.36 eV (17%), r²SCAN 0.39 eV (18%). At the Si and Ge of a channel, its barriers counted from H₂ in the gas were on average 0.33 eV too low (21%), and its energies to free an H atom 0.48 eV too high (18%). Some of the measured barriers count from H₂ dissolved in the oxide, which could move that first error by 0.1 eV (6%) either way. Those are all in Si, SiGe, SiC or SiO₂, and no other material's, passivant's or step's energy was checked. r²SCAN's anharmonic X–H stretches were on average 2.6% from 12 measured ones, some of them on free surfaces. That failed our check, as it did no better between like cases than predicting no change. Against 10 measured levels of dangling bonds at Si and SiC under SiO₂, HSE06 was 0.58 eV off on average (28% of the gap). That failed our check, as it did no better between like cases than predicting no change. On Si its +1/0 levels were on average 0.31 eV too low (28%), and its 0/−1 levels 0.13 eV too high (12%). On SiC those of a C adatom over a second-layer C, which may not be the measured centre, were 2.01 eV too high (62%). Against 46 measured levels of main-group defects in bulk crystals, placed in the middle of such stacks' channels, HSE06 gave a value for 43, and was 0.13 eV off on average (7% of the gap). That missed our marks, but beat predicting no change between like cases. Against 24 measured levels of transition metals placed likewise, HSE06 was 0.18 eV off on average (13% of the gap). That passed our check. Against 9 measured levels in insulators, which are less surely assigned, HSE06 gave a value for 7, and was 0.54 eV off on average (8% of the insulator's calculated gap), mostly too low. That missed our marks, but beat predicting no change between like cases. Against 36 measured valence offsets at insulators, HSE06 was 0.73 eV off on average (36% of their size), mostly too low. That missed our marks, but beat predicting no change between like cases. HSE06's isotropic hyperfine couplings were a median of 22% from 9 measured ones. That missed our marks, but beat predicting no change between like cases. For Al₂O₃ on cation-terminated In₀.₅Ga₀.₅As(001), the HSE06 barrier for holes from In₀.₅Ga₀.₅As into amorphous Al₂O₃, as a mean over its interfaces, is 0.50 eV (19%) under one laboratory's measurement. For Al₂O₃ on cation-terminated In₀.₅Ga₀.₅As(001), the HSE06 barrier for electrons from the valence edge of In₀.₅Ga₀.₅As into amorphous Al₂O₃, as a mean over its interfaces, is 0.08 eV (2%) under the median of 2 laboratories' measurements. On Al₂O₃ on cation-terminated In₀.₅Ga₀.₅As(001): The disorder of so small a cell leaves a built-in field of about 0.5 V/nm in the film, in HSE06, which shifts its levels with depth."], "members": [{"member": "at a depth of 2.0 Å (As89, which was bonded to two Ga and two In)", "note": "At mid-gap HSE06 has the charge +1 when bare, and +2 with the passivant. In HSE06's charge +4 the passivant has left the vacancy's neighbours, and bonds only to O111. That charge's energies and levels are those of the open vacancy with the passivant beside it. In HSE06's charge +2 the passivant has left the vacancy's neighbours, and bonds only to O105. That charge's energies and levels are those of the open vacancy with the passivant beside it. In HSE06's charge +1 the passivant has left the vacancy's neighbours, and bonds only to O105. That charge's energies and levels are those of the open vacancy with the passivant beside it. In HSE06's charge −1 the passivant has left the vacancy's neighbours, and bonds only to O105. The stack's own In99 lies within 1.2 Å of the vacant site, so that charge's energies and levels aren't those of an open vacancy. In HSE06's charge −2 the passivant has left the vacancy's neighbours, and bonds only to O105. The stack's own In99 lies within 1.2 Å of the vacant site, so that charge's energies and levels aren't those of an open vacancy. Bare: In HSE06 these atoms have left their sites in the clean stack, by up to 1.9 Å: in charge +1, 0, −1, −2 and −3, In99. The energies and levels of such a charge include that rearrangement. With the passivant: In HSE06 these atoms have left their sites in the clean stack, by up to 2.6 Å: in charge +4, +2, +1, 0, −1 and −2, In99. The energies and levels of such a charge include that rearrangement.", "HSE06": 2.21, "HISS": 2.22, "r²SCAN": 2.32}, {"member": "at a depth of 4.9 Å (As75, which was bonded to two Ga and two In)", "note": "At mid-gap HSE06 has the charge +1 when bare, and +2 with the passivant. Bare: In HSE06's charge −3 a neighbouring In has moved into the vacant site and left its own, which makes another defect. So a level between such a charge and another joins two different defects. Bare: In HSE06 these atoms have left their sites in the clean stack, by up to 1.5 Å: in charge −2, In67. The energies and levels of such a charge include that rearrangement. Bare: In charge 0 and −3 the atoms ended in different forms in HSE06 and r²SCAN, so part of their difference is one of structure. Bare: In HSE06's charge +1 and 0 the stack has rebonded well beyond the defect, and an atom over 5 Å away has moved by over 1 Å. Its energy and levels include that rearrangement.", "HSE06": 2.35, "HISS": 2.47, "r²SCAN": 2.48}, {"member": "at a depth of 7.9 Å (As57, which was bonded to two Ga and two In)", "note": "At mid-gap HSE06 has the charge +1 when bare, and 0 with the passivant. Bare: In HSE06's charge −3 a neighbouring In has moved into the vacant site and left its own, which makes another defect. So a level between such a charge and another joins two different defects.", "HSE06": 2.33, "HISS": 2.39, "r²SCAN": 2.48}], "agreement": {"margin": 0.05, "all methods": {"on_each_member's_sign": {"agree": 3, "disagree": 0}, "on_each_pair's_order": {"agree": 2, "disagree": 0, "too_close_to_tell": 1}}, "HISS against HSE06": {"on_each_member's_sign": {"agree": 3, "disagree": 0}, "on_each_pair's_order": {"agree": 2, "disagree": 0, "too_close_to_tell": 1}, "mean_difference": 0.0633, "mean_absolute_difference_as_percent_of_the_mean_size": 2.8, "mean_absolute_difference_in_changes_between_members_as_percent_of_their_mean_size": 78.6}, "r²SCAN against HSE06": {"on_each_member's_sign": {"agree": 3, "disagree": 0}, "on_each_pair's_order": {"agree": 2, "disagree": 0, "too_close_to_tell": 1}, "mean_difference": 0.13, "mean_absolute_difference_as_percent_of_the_mean_size": 5.7, "mean_absolute_difference_in_changes_between_members_as_percent_of_their_mean_size": 28.6}}}, {"quantity": "the energy that passivation takes up, in eV, with atoms exchanged with their elements and the Fermi level at mid-gap in In₀.₅Ga₀.₅As", "methods_and_checks": ["Plane-wave PAW DFT, with waves that fade out about a cutoff of 510 eV and end at 561, the one k-point (¼, ¼, ¼) and 0.01 eV of Gaussian smearing. The meta-GGA r²SCAN and the screened hybrid HSE06 each relaxed all the atoms, at a fixed lattice. The learned potential PET-MAD proposed the forms. Each defect is in its lowest held charge, and a group such as OH is whole unless a note says otherwise. A layer's band edges are calculated apart, in the same functional on a k-mesh, and lined up by the potential at its inner atoms. They are the bulk material's, and lack a thin layer's confinement, though a monolayer's are those of the lone sheet. A crystal's have r²SCAN's shift from spin–orbit coupling, which nothing else has, and a glass's lie in the tails of its bands. Against 10 measured activation energies of H₂'s reaction with dangling bonds and of the H's loss, with zero-point terms, HSE06 was 0.35 eV off on average (16% of their size). That missed our marks, but beat predicting no change between like cases. The others' mean misses were: HISS 0.36 eV (17%), r²SCAN 0.39 eV (18%). At the Si and Ge of a channel, its barriers counted from H₂ in the gas were on average 0.33 eV too low (21%), and its energies to free an H atom 0.48 eV too high (18%). Some of the measured barriers count from H₂ dissolved in the oxide, which could move that first error by 0.1 eV (6%) either way. Those are all in Si, SiGe, SiC or SiO₂, and no other material's, passivant's or step's energy was checked. r²SCAN's anharmonic X–H stretches were on average 2.6% from 12 measured ones, some of them on free surfaces. That failed our check, as it did no better between like cases than predicting no change. Against 10 measured levels of dangling bonds at Si and SiC under SiO₂, HSE06 was 0.58 eV off on average (28% of the gap). That failed our check, as it did no better between like cases than predicting no change. On Si its +1/0 levels were on average 0.31 eV too low (28%), and its 0/−1 levels 0.13 eV too high (12%). On SiC those of a C adatom over a second-layer C, which may not be the measured centre, were 2.01 eV too high (62%). Against 46 measured levels of main-group defects in bulk crystals, placed in the middle of such stacks' channels, HSE06 gave a value for 43, and was 0.13 eV off on average (7% of the gap). That missed our marks, but beat predicting no change between like cases. Against 24 measured levels of transition metals placed likewise, HSE06 was 0.18 eV off on average (13% of the gap). That passed our check. Against 9 measured levels in insulators, which are less surely assigned, HSE06 gave a value for 7, and was 0.54 eV off on average (8% of the insulator's calculated gap), mostly too low. That missed our marks, but beat predicting no change between like cases. Against 36 measured valence offsets at insulators, HSE06 was 0.73 eV off on average (36% of their size), mostly too low. That missed our marks, but beat predicting no change between like cases. HSE06's isotropic hyperfine couplings were a median of 22% from 9 measured ones. That missed our marks, but beat predicting no change between like cases. For Al₂O₃ on cation-terminated In₀.₅Ga₀.₅As(001), the HSE06 barrier for holes from In₀.₅Ga₀.₅As into amorphous Al₂O₃, as a mean over its interfaces, is 0.50 eV (19%) under one laboratory's measurement. For Al₂O₃ on cation-terminated In₀.₅Ga₀.₅As(001), the HSE06 barrier for electrons from the valence edge of In₀.₅Ga₀.₅As into amorphous Al₂O₃, as a mean over its interfaces, is 0.08 eV (2%) under the median of 2 laboratories' measurements. On Al₂O₃ on cation-terminated In₀.₅Ga₀.₅As(001): The disorder of so small a cell leaves a built-in field of about 0.5 V/nm in the film, in HSE06, which shifts its levels with depth."], "members": [{"member": "at a depth of 2.0 Å (As89, which was bonded to two Ga and two In)", "note": "At mid-gap HSE06 has the charge +1 when bare, and +2 with the passivant. In HSE06's charge +4 the passivant has left the vacancy's neighbours, and bonds only to O111. That charge's energies and levels are those of the open vacancy with the passivant beside it. In HSE06's charge +2 the passivant has left the vacancy's neighbours, and bonds only to O105. That charge's energies and levels are those of the open vacancy with the passivant beside it. In HSE06's charge +1 the passivant has left the vacancy's neighbours, and bonds only to O105. That charge's energies and levels are those of the open vacancy with the passivant beside it. In HSE06's charge −1 the passivant has left the vacancy's neighbours, and bonds only to O105. The stack's own In99 lies within 1.2 Å of the vacant site, so that charge's energies and levels aren't those of an open vacancy. In HSE06's charge −2 the passivant has left the vacancy's neighbours, and bonds only to O105. The stack's own In99 lies within 1.2 Å of the vacant site, so that charge's energies and levels aren't those of an open vacancy. Bare: In HSE06 these atoms have left their sites in the clean stack, by up to 1.9 Å: in charge +1, 0, −1, −2 and −3, In99. The energies and levels of such a charge include that rearrangement. With the passivant: In HSE06 these atoms have left their sites in the clean stack, by up to 2.6 Å: in charge +4, +2, +1, 0, −1 and −2, In99. The energies and levels of such a charge include that rearrangement.", "HSE06": 0.05, "HISS": 0.05, "r²SCAN": 0.02}, {"member": "at a depth of 4.9 Å (As75, which was bonded to two Ga and two In)", "note": "At mid-gap HSE06 has the charge +1 when bare, and +2 with the passivant. Bare: In HSE06's charge −3 a neighbouring In has moved into the vacant site and left its own, which makes another defect. So a level between such a charge and another joins two different defects. Bare: In HSE06 these atoms have left their sites in the clean stack, by up to 1.5 Å: in charge −2, In67. The energies and levels of such a charge include that rearrangement. Bare: In charge 0 and −3 the atoms ended in different forms in HSE06 and r²SCAN, so part of their difference is one of structure. Bare: In HSE06's charge +1 and 0 the stack has rebonded well beyond the defect, and an atom over 5 Å away has moved by over 1 Å. Its energy and levels include that rearrangement.", "HSE06": -0.08}, {"member": "at a depth of 7.9 Å (As57, which was bonded to two Ga and two In)", "note": "At mid-gap HSE06 has the charge +1 when bare, and 0 with the passivant. Bare: In HSE06's charge −3 a neighbouring In has moved into the vacant site and left its own, which makes another defect. So a level between such a charge and another joins two different defects.", "HSE06": -0.06, "HISS": -0.13}]}, {"quantity": "the level +2/+1 with the passivant, in eV over the valence edge of In₀.₅Ga₀.₅As", "methods_and_checks": ["Plane-wave PAW DFT, with waves that fade out about a cutoff of 510 eV and end at 561, the one k-point (¼, ¼, ¼) and 0.01 eV of Gaussian smearing. The meta-GGA r²SCAN and the screened hybrid HSE06 each relaxed all the atoms, at a fixed lattice. The learned potential PET-MAD proposed the forms. Each defect is in its lowest held charge, and a group such as OH is whole unless a note says otherwise. A layer's band edges are calculated apart, in the same functional on a k-mesh, and lined up by the potential at its inner atoms. They are the bulk material's, and lack a thin layer's confinement, though a monolayer's are those of the lone sheet. A crystal's have r²SCAN's shift from spin–orbit coupling, which nothing else has, and a glass's lie in the tails of its bands. Against 10 measured activation energies of H₂'s reaction with dangling bonds and of the H's loss, with zero-point terms, HSE06 was 0.35 eV off on average (16% of their size). That missed our marks, but beat predicting no change between like cases. The others' mean misses were: HISS 0.36 eV (17%), r²SCAN 0.39 eV (18%). At the Si and Ge of a channel, its barriers counted from H₂ in the gas were on average 0.33 eV too low (21%), and its energies to free an H atom 0.48 eV too high (18%). Some of the measured barriers count from H₂ dissolved in the oxide, which could move that first error by 0.1 eV (6%) either way. Those are all in Si, SiGe, SiC or SiO₂, and no other material's, passivant's or step's energy was checked. r²SCAN's anharmonic X–H stretches were on average 2.6% from 12 measured ones, some of them on free surfaces. That failed our check, as it did no better between like cases than predicting no change. Against 10 measured levels of dangling bonds at Si and SiC under SiO₂, HSE06 was 0.58 eV off on average (28% of the gap). That failed our check, as it did no better between like cases than predicting no change. On Si its +1/0 levels were on average 0.31 eV too low (28%), and its 0/−1 levels 0.13 eV too high (12%). On SiC those of a C adatom over a second-layer C, which may not be the measured centre, were 2.01 eV too high (62%). Against 46 measured levels of main-group defects in bulk crystals, placed in the middle of such stacks' channels, HSE06 gave a value for 43, and was 0.13 eV off on average (7% of the gap). That missed our marks, but beat predicting no change between like cases. Against 24 measured levels of transition metals placed likewise, HSE06 was 0.18 eV off on average (13% of the gap). That passed our check. Against 9 measured levels in insulators, which are less surely assigned, HSE06 gave a value for 7, and was 0.54 eV off on average (8% of the insulator's calculated gap), mostly too low. That missed our marks, but beat predicting no change between like cases. Against 36 measured valence offsets at insulators, HSE06 was 0.73 eV off on average (36% of their size), mostly too low. That missed our marks, but beat predicting no change between like cases. HSE06's isotropic hyperfine couplings were a median of 22% from 9 measured ones. That missed our marks, but beat predicting no change between like cases. For Al₂O₃ on cation-terminated In₀.₅Ga₀.₅As(001), the HSE06 barrier for holes from In₀.₅Ga₀.₅As into amorphous Al₂O₃, as a mean over its interfaces, is 0.50 eV (19%) under one laboratory's measurement. For Al₂O₃ on cation-terminated In₀.₅Ga₀.₅As(001), the HSE06 barrier for electrons from the valence edge of In₀.₅Ga₀.₅As into amorphous Al₂O₃, as a mean over its interfaces, is 0.08 eV (2%) under the median of 2 laboratories' measurements. On Al₂O₃ on cation-terminated In₀.₅Ga₀.₅As(001): The disorder of so small a cell leaves a built-in field of about 0.5 V/nm in the film, in HSE06, which shifts its levels with depth."], "members": [{"member": "at a depth of 2.0 Å (As89, which was bonded to two Ga and two In)", "note": "In HSE06 these two charges are never the lowest together. In HSE06's charge +4 the passivant has left the vacancy's neighbours, and bonds only to O111. That charge's energies and levels are those of the open vacancy with the passivant beside it. In HSE06's charge +2 the passivant has left the vacancy's neighbours, and bonds only to O105. That charge's energies and levels are those of the open vacancy with the passivant beside it. In HSE06's charge +1 the passivant has left the vacancy's neighbours, and bonds only to O105. That charge's energies and levels are those of the open vacancy with the passivant beside it. In HSE06's charge −1 the passivant has left the vacancy's neighbours, and bonds only to O105. The stack's own In99 lies within 1.2 Å of the vacant site, so that charge's energies and levels aren't those of an open vacancy. In HSE06's charge −2 the passivant has left the vacancy's neighbours, and bonds only to O105. The stack's own In99 lies within 1.2 Å of the vacant site, so that charge's energies and levels aren't those of an open vacancy. Bare: In HSE06 these atoms have left their sites in the clean stack, by up to 1.9 Å: in charge +1, 0, −1, −2 and −3, In99. The energies and levels of such a charge include that rearrangement. With the passivant: In HSE06 these atoms have left their sites in the clean stack, by up to 2.6 Å: in charge +4, +2, +1, 0, −1 and −2, In99. The energies and levels of such a charge include that rearrangement.", "HSE06": 0.58, "HISS": 0.79, "TASK": 0.31, "r²SCAN": 0.29}, {"member": "at a depth of 4.9 Å (As75, which was bonded to two Ga and two In)", "note": "In HSE06 these two charges are never the lowest together. Bare: In HSE06's charge −3 a neighbouring In has moved into the vacant site and left its own, which makes another defect. So a level between such a charge and another joins two different defects. Bare: In HSE06 these atoms have left their sites in the clean stack, by up to 1.5 Å: in charge −2, In67. The energies and levels of such a charge include that rearrangement. Bare: In charge 0 and −3 the atoms ended in different forms in HSE06 and r²SCAN, so part of their difference is one of structure. Bare: In HSE06's charge +1 and 0 the stack has rebonded well beyond the defect, and an atom over 5 Å away has moved by over 1 Å. Its energy and levels include that rearrangement.", "HSE06": 0.54, "HISS": 0.74, "TASK": 0.25, "r²SCAN": 0.24}, {"member": "at a depth of 7.9 Å (As57, which was bonded to two Ga and two In)", "note": "In HSE06 these two charges are never the lowest together. Bare: In HSE06's charge −3 a neighbouring In has moved into the vacant site and left its own, which makes another defect. So a level between such a charge and another joins two different defects.", "HSE06": 0.42, "HISS": 0.59, "TASK": 0.19, "r²SCAN": 0.16}], "agreement": {"margin": 0.05, "HISS against HSE06": {"on_each_member's_sign": {"agree": 3, "disagree": 0}, "on_each_pair's_order": {"agree": 2, "disagree": 0, "too_close_to_tell": 1}, "mean_difference": 0.193, "mean_absolute_difference_as_percent_of_the_mean_size": 37.7, "mean_absolute_difference_in_changes_between_members_as_percent_of_their_mean_size": 25.0}, "TASK against HSE06": {"on_each_member's_sign": {"agree": 3, "disagree": 0}, "on_each_pair's_order": {"agree": 2, "disagree": 0, "too_close_to_tell": 1}, "mean_difference": -0.263, "mean_absolute_difference_as_percent_of_the_mean_size": 51.3, "mean_absolute_difference_in_changes_between_members_as_percent_of_their_mean_size": 37.5}, "r²SCAN against HSE06": {"on_each_member's_sign": {"agree": 3, "disagree": 0}, "on_each_pair's_order": {"agree": 2, "disagree": 0, "too_close_to_tell": 1}, "mean_difference": -0.283, "mean_absolute_difference_as_percent_of_the_mean_size": 55.2, "mean_absolute_difference_in_changes_between_members_as_percent_of_their_mean_size": 25.0}}}, {"quantity": "the level +2/0 with the passivant, in eV over the valence edge of In₀.₅Ga₀.₅As", "methods_and_checks": ["Plane-wave PAW DFT, with waves that fade out about a cutoff of 510 eV and end at 561, the one k-point (¼, ¼, ¼) and 0.01 eV of Gaussian smearing. The meta-GGA r²SCAN and the screened hybrid HSE06 each relaxed all the atoms, at a fixed lattice. The learned potential PET-MAD proposed the forms. Each defect is in its lowest held charge, and a group such as OH is whole unless a note says otherwise. A layer's band edges are calculated apart, in the same functional on a k-mesh, and lined up by the potential at its inner atoms. They are the bulk material's, and lack a thin layer's confinement, though a monolayer's are those of the lone sheet. A crystal's have r²SCAN's shift from spin–orbit coupling, which nothing else has, and a glass's lie in the tails of its bands. Against 10 measured activation energies of H₂'s reaction with dangling bonds and of the H's loss, with zero-point terms, HSE06 was 0.35 eV off on average (16% of their size). That missed our marks, but beat predicting no change between like cases. The others' mean misses were: HISS 0.36 eV (17%), r²SCAN 0.39 eV (18%). At the Si and Ge of a channel, its barriers counted from H₂ in the gas were on average 0.33 eV too low (21%), and its energies to free an H atom 0.48 eV too high (18%). Some of the measured barriers count from H₂ dissolved in the oxide, which could move that first error by 0.1 eV (6%) either way. Those are all in Si, SiGe, SiC or SiO₂, and no other material's, passivant's or step's energy was checked. r²SCAN's anharmonic X–H stretches were on average 2.6% from 12 measured ones, some of them on free surfaces. That failed our check, as it did no better between like cases than predicting no change. Against 10 measured levels of dangling bonds at Si and SiC under SiO₂, HSE06 was 0.58 eV off on average (28% of the gap). That failed our check, as it did no better between like cases than predicting no change. On Si its +1/0 levels were on average 0.31 eV too low (28%), and its 0/−1 levels 0.13 eV too high (12%). On SiC those of a C adatom over a second-layer C, which may not be the measured centre, were 2.01 eV too high (62%). Against 46 measured levels of main-group defects in bulk crystals, placed in the middle of such stacks' channels, HSE06 gave a value for 43, and was 0.13 eV off on average (7% of the gap). That missed our marks, but beat predicting no change between like cases. Against 24 measured levels of transition metals placed likewise, HSE06 was 0.18 eV off on average (13% of the gap). That passed our check. Against 9 measured levels in insulators, which are less surely assigned, HSE06 gave a value for 7, and was 0.54 eV off on average (8% of the insulator's calculated gap), mostly too low. That missed our marks, but beat predicting no change between like cases. Against 36 measured valence offsets at insulators, HSE06 was 0.73 eV off on average (36% of their size), mostly too low. That missed our marks, but beat predicting no change between like cases. HSE06's isotropic hyperfine couplings were a median of 22% from 9 measured ones. That missed our marks, but beat predicting no change between like cases. For Al₂O₃ on cation-terminated In₀.₅Ga₀.₅As(001), the HSE06 barrier for holes from In₀.₅Ga₀.₅As into amorphous Al₂O₃, as a mean over its interfaces, is 0.50 eV (19%) under one laboratory's measurement. For Al₂O₃ on cation-terminated In₀.₅Ga₀.₅As(001), the HSE06 barrier for electrons from the valence edge of In₀.₅Ga₀.₅As into amorphous Al₂O₃, as a mean over its interfaces, is 0.08 eV (2%) under the median of 2 laboratories' measurements. On Al₂O₃ on cation-terminated In₀.₅Ga₀.₅As(001): The disorder of so small a cell leaves a built-in field of about 0.5 V/nm in the film, in HSE06, which shifts its levels with depth."], "members": [{"member": "at a depth of 2.0 Å (As89, which was bonded to two Ga and two In)", "note": "In HSE06's charge +4 the passivant has left the vacancy's neighbours, and bonds only to O111. That charge's energies and levels are those of the open vacancy with the passivant beside it. In HSE06's charge +2 the passivant has left the vacancy's neighbours, and bonds only to O105. That charge's energies and levels are those of the open vacancy with the passivant beside it. In HSE06's charge +1 the passivant has left the vacancy's neighbours, and bonds only to O105. That charge's energies and levels are those of the open vacancy with the passivant beside it. In HSE06's charge −1 the passivant has left the vacancy's neighbours, and bonds only to O105. The stack's own In99 lies within 1.2 Å of the vacant site, so that charge's energies and levels aren't those of an open vacancy. In HSE06's charge −2 the passivant has left the vacancy's neighbours, and bonds only to O105. The stack's own In99 lies within 1.2 Å of the vacant site, so that charge's energies and levels aren't those of an open vacancy. Bare: In HSE06 these atoms have left their sites in the clean stack, by up to 1.9 Å: in charge +1, 0, −1, −2 and −3, In99. The energies and levels of such a charge include that rearrangement. With the passivant: In HSE06 these atoms have left their sites in the clean stack, by up to 2.6 Å: in charge +4, +2, +1, 0, −1 and −2, In99. The energies and levels of such a charge include that rearrangement.", "HSE06": 0.29, "HISS": 0.43, "TASK": -0.08, "r²SCAN": 0.01}, {"member": "at a depth of 4.9 Å (As75, which was bonded to two Ga and two In)", "note": "Bare: In HSE06's charge −3 a neighbouring In has moved into the vacant site and left its own, which makes another defect. So a level between such a charge and another joins two different defects. Bare: In HSE06 these atoms have left their sites in the clean stack, by up to 1.5 Å: in charge −2, In67. The energies and levels of such a charge include that rearrangement. Bare: In charge 0 and −3 the atoms ended in different forms in HSE06 and r²SCAN, so part of their difference is one of structure. Bare: In HSE06's charge +1 and 0 the stack has rebonded well beyond the defect, and an atom over 5 Å away has moved by over 1 Å. Its energy and levels include that rearrangement.", "HSE06": 0.3, "HISS": 0.52, "TASK": -0.01, "r²SCAN": 0.02}, {"member": "at a depth of 7.9 Å (As57, which was bonded to two Ga and two In)", "note": "Bare: In HSE06's charge −3 a neighbouring In has moved into the vacant site and left its own, which makes another defect. So a level between such a charge and another joins two different defects.", "HSE06": 0.13, "HISS": 0.29, "TASK": -0.08, "r²SCAN": -0.1}], "agreement": {"margin": 0.05, "HISS against HSE06": {"on_each_member's_sign": {"agree": 3, "disagree": 0}, "on_each_pair's_order": {"agree": 2, "disagree": 0, "too_close_to_tell": 1}, "mean_difference": 0.173, "mean_absolute_difference_as_percent_of_the_mean_size": 72.2, "mean_absolute_difference_in_changes_between_members_as_percent_of_their_mean_size": 47.1}, "TASK against HSE06": {"on_each_member's_sign": {"agree": 0, "disagree": 2, "too_close_to_tell": 1}, "on_each_pair's_order": {"agree": 1, "disagree": 0, "too_close_to_tell": 2}, "mean_difference": -0.297, "mean_absolute_difference_as_percent_of_the_mean_size": 123.6, "mean_absolute_difference_in_changes_between_members_as_percent_of_their_mean_size": 94.1}, "r²SCAN against HSE06": {"on_each_member's_sign": {"agree": 0, "disagree": 1, "too_close_to_tell": 2}, "on_each_pair's_order": {"agree": 2, "disagree": 0, "too_close_to_tell": 1}, "mean_difference": -0.263, "mean_absolute_difference_as_percent_of_the_mean_size": 109.7, "mean_absolute_difference_in_changes_between_members_as_percent_of_their_mean_size": 29.4}}}, {"quantity": "the level +1/0 with the passivant, in eV over the valence edge of In₀.₅Ga₀.₅As", "methods_and_checks": ["Plane-wave PAW DFT, with waves that fade out about a cutoff of 510 eV and end at 561, the one k-point (¼, ¼, ¼) and 0.01 eV of Gaussian smearing. The meta-GGA r²SCAN and the screened hybrid HSE06 each relaxed all the atoms, at a fixed lattice. The learned potential PET-MAD proposed the forms. Each defect is in its lowest held charge, and a group such as OH is whole unless a note says otherwise. A layer's band edges are calculated apart, in the same functional on a k-mesh, and lined up by the potential at its inner atoms. They are the bulk material's, and lack a thin layer's confinement, though a monolayer's are those of the lone sheet. A crystal's have r²SCAN's shift from spin–orbit coupling, which nothing else has, and a glass's lie in the tails of its bands. Against 10 measured activation energies of H₂'s reaction with dangling bonds and of the H's loss, with zero-point terms, HSE06 was 0.35 eV off on average (16% of their size). That missed our marks, but beat predicting no change between like cases. The others' mean misses were: HISS 0.36 eV (17%), r²SCAN 0.39 eV (18%). At the Si and Ge of a channel, its barriers counted from H₂ in the gas were on average 0.33 eV too low (21%), and its energies to free an H atom 0.48 eV too high (18%). Some of the measured barriers count from H₂ dissolved in the oxide, which could move that first error by 0.1 eV (6%) either way. Those are all in Si, SiGe, SiC or SiO₂, and no other material's, passivant's or step's energy was checked. r²SCAN's anharmonic X–H stretches were on average 2.6% from 12 measured ones, some of them on free surfaces. That failed our check, as it did no better between like cases than predicting no change. Against 10 measured levels of dangling bonds at Si and SiC under SiO₂, HSE06 was 0.58 eV off on average (28% of the gap). That failed our check, as it did no better between like cases than predicting no change. On Si its +1/0 levels were on average 0.31 eV too low (28%), and its 0/−1 levels 0.13 eV too high (12%). On SiC those of a C adatom over a second-layer C, which may not be the measured centre, were 2.01 eV too high (62%). Against 46 measured levels of main-group defects in bulk crystals, placed in the middle of such stacks' channels, HSE06 gave a value for 43, and was 0.13 eV off on average (7% of the gap). That missed our marks, but beat predicting no change between like cases. Against 24 measured levels of transition metals placed likewise, HSE06 was 0.18 eV off on average (13% of the gap). That passed our check. Against 9 measured levels in insulators, which are less surely assigned, HSE06 gave a value for 7, and was 0.54 eV off on average (8% of the insulator's calculated gap), mostly too low. That missed our marks, but beat predicting no change between like cases. Against 36 measured valence offsets at insulators, HSE06 was 0.73 eV off on average (36% of their size), mostly too low. That missed our marks, but beat predicting no change between like cases. HSE06's isotropic hyperfine couplings were a median of 22% from 9 measured ones. That missed our marks, but beat predicting no change between like cases. For Al₂O₃ on cation-terminated In₀.₅Ga₀.₅As(001), the HSE06 barrier for holes from In₀.₅Ga₀.₅As into amorphous Al₂O₃, as a mean over its interfaces, is 0.50 eV (19%) under one laboratory's measurement. For Al₂O₃ on cation-terminated In₀.₅Ga₀.₅As(001), the HSE06 barrier for electrons from the valence edge of In₀.₅Ga₀.₅As into amorphous Al₂O₃, as a mean over its interfaces, is 0.08 eV (2%) under the median of 2 laboratories' measurements. On Al₂O₃ on cation-terminated In₀.₅Ga₀.₅As(001): The disorder of so small a cell leaves a built-in field of about 0.5 V/nm in the film, in HSE06, which shifts its levels with depth."], "members": [{"member": "at a depth of 2.0 Å (As89, which was bonded to two Ga and two In)", "note": "In HSE06 these two charges are never the lowest together. In HSE06's charge +4 the passivant has left the vacancy's neighbours, and bonds only to O111. That charge's energies and levels are those of the open vacancy with the passivant beside it. In HSE06's charge +2 the passivant has left the vacancy's neighbours, and bonds only to O105. That charge's energies and levels are those of the open vacancy with the passivant beside it. In HSE06's charge +1 the passivant has left the vacancy's neighbours, and bonds only to O105. That charge's energies and levels are those of the open vacancy with the passivant beside it. In HSE06's charge −1 the passivant has left the vacancy's neighbours, and bonds only to O105. The stack's own In99 lies within 1.2 Å of the vacant site, so that charge's energies and levels aren't those of an open vacancy. In HSE06's charge −2 the passivant has left the vacancy's neighbours, and bonds only to O105. The stack's own In99 lies within 1.2 Å of the vacant site, so that charge's energies and levels aren't those of an open vacancy. Bare: In HSE06 these atoms have left their sites in the clean stack, by up to 1.9 Å: in charge +1, 0, −1, −2 and −3, In99. The energies and levels of such a charge include that rearrangement. With the passivant: In HSE06 these atoms have left their sites in the clean stack, by up to 2.6 Å: in charge +4, +2, +1, 0, −1 and −2, In99. The energies and levels of such a charge include that rearrangement.", "HSE06": 0.01, "HISS": 0.07, "TASK": -0.46, "r²SCAN": -0.27}, {"member": "at a depth of 4.9 Å (As75, which was bonded to two Ga and two In)", "note": "In HSE06 these two charges are never the lowest together. Bare: In HSE06's charge −3 a neighbouring In has moved into the vacant site and left its own, which makes another defect. So a level between such a charge and another joins two different defects. Bare: In HSE06 these atoms have left their sites in the clean stack, by up to 1.5 Å: in charge −2, In67. The energies and levels of such a charge include that rearrangement. Bare: In charge 0 and −3 the atoms ended in different forms in HSE06 and r²SCAN, so part of their difference is one of structure. Bare: In HSE06's charge +1 and 0 the stack has rebonded well beyond the defect, and an atom over 5 Å away has moved by over 1 Å. Its energy and levels include that rearrangement.", "HSE06": 0.05, "HISS": 0.3, "TASK": -0.27}, {"member": "at a depth of 7.9 Å (As57, which was bonded to two Ga and two In)", "note": "In HSE06 these two charges are never the lowest together. Bare: In HSE06's charge −3 a neighbouring In has moved into the vacant site and left its own, which makes another defect. So a level between such a charge and another joins two different defects.", "HSE06": -0.16, "HISS": -0.01, "TASK": -0.35, "r²SCAN": -0.35}]}]}